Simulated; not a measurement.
{"formula": "C15H20Cl2SiZr", "space_group": "P-1", "property": "Bader charges", "method": {"name": "r²SCAN+rVV10, with Bader's analysis of the density", "program": "our DFT code", "known_error": "In our tests on over 100 crystals, our DFT code's and VASP's mean charges of an element differed by 0.01 e in the median, and by about 0.3 e at most, in perchlorates, where our DFT code's match a calculation with all the electrons."}, "notes": ["Sites are numbered by element in the order of the structure's list, and are given only where an element's atoms differ by 0.05 e or more.", "A Bader charge is not an oxidation state: in a salt it's usually smaller, and in an alloy it also counts how the atoms share the space.", "Our own script averages the atoms' charges, and gives any maximum of the density on a bond between two like atoms of a non-metal or metalloid to those atoms.", "The remaining notes are on the crystal's structure and ground state.", "In a crystal of molecules, the gap in r²SCAN+rVV10 was typically 35 to 45% narrower than by G₀W₀ in our tests."], "values": {"mean_charges_e": {"Zr": 2.18, "Si": 2.94, "C": -0.31, "H": 0.05, "Cl": -0.68}, "charges_of_unlike_sites_e": {"C1": -0.22, "C2": -0.79, "C3": -0.22, "C4": -0.17, "C5": -0.02, "C6": -0.16, "C7": -0.83, "C8": -0.23, "C9": 0.09, "C10": -0.82, "C11": -0.81, "C12": -0.02, "C13": -0.17, "C14": -0.12, "C15": -0.22, "H1": -0.01, "H2": 0.1, "H3": 0.07, "H4": 0.01, "H5": 0.11, "H6": 0.03, "H7": 0.05, "H8": 0.04, "H9": 0.1, "H10": 0.04, "H11": 0.09, "H12": 0.02, "H13": 0.01, "H14": -0.01, "H15": 0.02, "H16": 0.01, "H17": 0.07, "H18": 0.02, "H19": 0.09, "H20": 0.04}, "mean_basin_volumes_Å3": {"Zr": 12.2, "Si": 4.5, "C": 11.3, "H": 7.0, "Cl": 33.2}}, "structure": {"cell": {"a": 7.726, "b": 9.766, "c": 12.232, "alpha": 73.42, "beta": 77.12, "gamma": 67.69}, "sites": [["Zr", "2i", 0.1575, 0.0292, 0.2489], ["Si", "2i", 0.251, 0.3336, 0.2536], ["C", "2i", 0.0056, 0.2853, 0.1289], ["C", "2i", 0.0327, 0.3086, 0.2328], ["C", "2i", 0.089, 0.7534, 0.6781], ["C", "2i", 0.1339, 0.7846, 0.8467], ["C", "2i", 0.1592, 0.2818, 0.8116], ["C", "2i", 0.1928, 0.8075, 0.7275], ["C", "2i", 0.2243, 0.4108, 0.381], ["C", "2i", 0.3563, 0.0193, 0.3858], ["C", "2i", 0.3703, 0.2456, 0.8116], ["C", "2i", 0.3512, 0.4348, 0.1161], ["C", "2i", 0.389, 0.1257, 0.2828], ["C", "2i", 0.4254, 0.3868, 0.7575], ["C", "2i", 0.4373, 0.8713, 0.364], ["C", "2i", 0.4814, 0.1179, 0.7522], ["C", "2i", 0.4849, 0.0391, 0.1978], ["H", "2i", 0.077, 0.3754, 0.8542], ["H", "2i", 0.0988, 0.7596, 0.5873], ["H", "2i", 0.0819, 0.3129, 0.0448], ["H", "2i", 0.1258, 0.3167, 0.7234], ["H", "2i", 0.1806, 0.8189, 0.9083], ["H", "2i", 0.1151, 0.1838, 0.8553], ["H", "2i", 0.1401, 0.5313, 0.3682], ["H", "2i", 0.1587, 0.3494, 0.4577], ["H", "2i", 0.2946, 0.862, 0.6817], ["H", "2i", 0.2726, 0.5567, 0.0988], ["H", "2i", 0.2802, 0.0472, 0.4667], ["H", "2i", 0.3637, 0.3981, 0.3975], ["H", "2i", 0.346, 0.4754, 0.8052], ["H", "2i", 0.3918, 0.4333, 0.6691], ["H", "2i", 0.3495, 0.3917, 0.0432], ["H", "2i", 0.3998, 0.2055, 0.9012], ["H", "2i", 0.4335, 0.7679, 0.4256], ["H", "2i", 0.4241, 0.6379, 0.2436], ["H", "2i", 0.4733, 0.9161, 0.8918], ["H", "2i", 0.4976, 0.4199, 0.1188], ["Cl", "2i", 0.0261, 0.8422, 0.3806], ["Cl", "2i", 0.2184, 0.9311, 0.077]], "relaxed_in": "r²SCAN+rVV10", "starting_structure": "a measured one from the Crystallography Open Database"}, "ground_state": {"method": "r²SCAN+rVV10", "program": "our DFT code", "energy_above_hull_meV_per_atom": 93, "magnetic_order": "none"}, "notes_on_the_results": {"notes": ["The basins leave out 3% of the cell, where the density is under 0.001 electrons per bohr³."]}, "run_times": {"this_property": ["Our DFT code, r²SCAN+rVV10 single point with Bader charges (78 atoms, 60 k-points): 46 s on 16 vCPUs (AMD EPYC)."]}}